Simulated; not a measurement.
{"formula": "Ti11Co4Ga9", "space_group": "Cmmm", "property": "electric field gradients and quadrupole couplings", "method": {"name": "r²SCAN", "program": "dft", "known_error": "In our tests on 74 crystals, none a known magnet or with a U, 83 quadrupole couplings lay typically 10% from the measured ones, but small ones can be far off, and in four salts with nearly degenerate d orbitals Fe's Mössbauer splittings were mostly 1.6 to 3 times too large."}, "notes": ["The gradients are for atoms at rest. Vzz is the tensor's principal value of largest size. A coupling is the size of eQVzz/h, for the isotope's tabulated quadrupole moment Q (Stone, IAEA, INDC(NDS)-0833, 2021). A site's number counts its element's sites in the structure's order.", "The remaining notes are on the crystal's structure and ground state.", "r²SCAN puts the magnetic metals Cr, Fe and Co too low in energy beside many of their compounds, so one that has been made can seem unstable, most of all where that element is among its competing phases.", "r²SCAN can give a metal moments that are too large, or that the real one lacks, and can choose the wrong order."], "caution": "Some of these results are doubtful; see the notes after them.", "structure": {"cell": {"a": 12.598, "b": 18.876, "c": 2.969}, "sites": [["Ti", "2a", 0, 0, 0], ["Ti", "4g", 0.3134, 0, 0], ["Ti", "4i", 0, 0.1552, 0], ["Ti", "4i", 0, 0.3759, 0], ["Ti", "8p", 0.2361, 0.1758, 0], ["Co", "8q", 0.1543, 0.3975, 0.5], ["Ga", "2c", 0.5, 0, 0.5], ["Ga", "8q", 0.1036, 0.264, 0.5], ["Ga", "8q", 0.147, 0.0715, 0.5]], "relaxed_in": "r²SCAN", "starting_structure": "a calculated one from the Alexandria database"}, "values": {"sites": {"Ti1": {"Vzz_1e21_V_per_m2": 3.63, "asymmetry": 0.48, "isotope": "49Ti", "quadrupole_coupling_size_MHz": 21.7, "highest_NQR_line_MHz": 4.53}, "Ti2": {"Vzz_1e21_V_per_m2": 5.71, "asymmetry": 0.12, "isotope": "49Ti", "quadrupole_coupling_size_MHz": 34.1, "highest_NQR_line_MHz": 7.3}, "Ti3": {"Vzz_1e21_V_per_m2": -1.31, "asymmetry": 0.37, "isotope": "49Ti", "quadrupole_coupling_size_MHz": 7.84, "highest_NQR_line_MHz": 1.66}, "Ti4": {"Vzz_1e21_V_per_m2": 5.57, "asymmetry": 0.16, "isotope": "49Ti", "quadrupole_coupling_size_MHz": 33.3, "highest_NQR_line_MHz": 7.11}, "Ti5": {"Vzz_1e21_V_per_m2": 1.76, "asymmetry": 0.37, "isotope": "49Ti", "quadrupole_coupling_size_MHz": 10.5, "highest_NQR_line_MHz": 2.22}, "Co": {"Vzz_1e21_V_per_m2": 5.8, "asymmetry": 0.08, "isotope": "59Co", "quadrupole_coupling_size_MHz": 58.9, "highest_NQR_line_MHz": 12.6}, "Ga1": {"Vzz_1e21_V_per_m2": 5.02, "asymmetry": 0.18, "Vzz_axis": "along c (towards a neighbouring Ga)", "isotope": "69Ga", "quadrupole_coupling_size_MHz": 20.8, "highest_NQR_line_MHz": 10.4}, "Ga2": {"Vzz_1e21_V_per_m2": 5.29, "asymmetry": 0.63, "Vzz_axis": "along c", "isotope": "69Ga", "quadrupole_coupling_size_MHz": 21.9, "highest_NQR_line_MHz": 11.6}, "Ga3": {"Vzz_1e21_V_per_m2": -6.62, "asymmetry": 0.51, "Vzz_axis": "towards a neighbouring Co", "isotope": "69Ga", "quadrupole_coupling_size_MHz": 27.4, "highest_NQR_line_MHz": 14.3}}}, "ground_state": {"method": "r²SCAN", "program": "dft", "energy_above_hull_meV_per_atom": 14, "magnetic_order": "ferrimagnetic", "kind_of_order_is_decided_in_this_method": false}, "notes_on_the_results": {"notes": ["By Löwdin's projections, Ga1's p orbital along the axis of Vzz holds 0.77 electrons, and the two across it 0.98 each on average; Ga2's p orbital along the axis of Vzz holds 0.78 electrons, and the two across it 0.92 each on average; Ga3's p orbital along the axis of Vzz holds 0.97 electrons, and the two across it 0.81 each on average. These counts move charge from anions to cations, so they compare only between sites with like neighbours, and to about 0.03 electron. In our tests such counts followed large changes of a gradient, but not always those of about 10%.", "At Ti1, Ti2, Ti3, Ti4, Ti5 and Co, a coarser mesh of k-points may change the gradient by up to a quarter, or by 0.04 × 10²¹ V/m² where it is small.", "The gradients are those of the magnetic state, whose order, uneven filling of the orbitals or slight distortion can give a site a gradient or an asymmetry that the structure's symmetry forbids. Where it makes a site's atoms differ, the largest is given. Vzz runs from −1.42 to +1.76 at Ti5 and from +5.60 to +5.80 at Co. An NQR line leaves out the hyperfine field of that order, which would split it.", "The remaining notes are on the crystal's structure and ground state.", "The magnetic order is undecided, since the lowest states are too close to rank with confidence.", "In its magnetic order, a distortion shifts atoms by up to 0.02 Å, which is averaged out in the structure that is given."]}, "run_times": {"this_property": ["r²SCAN single point with electric field gradients, 2 runs (48 atoms, spin-polarised): 6.2 min (144 k-points) and 6.8 min (84 k-points) on 16 vCPUs.", "r²SCAN single point (48 atoms, 120 k-points, spin-polarised): 16 min on 16 vCPUs (Intel Xeon).", "Together these used 7.7 vCPU-hours."]}}